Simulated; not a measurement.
{"formula": "LaPd2Zn3", "space_group": "P6/mmm", "property": "plasma frequency and Fermi velocity", "method": {"name": "r²SCAN", "program": "The DFT code and BoltzTraP2 26.3.1", "known_error": "In our tests on 28 metals, its plasma frequencies missed the measured ones by 13% in the median and were mostly too high, most of all in the magnets Fe and FeSn, at 1.7 and 2.6 times the measured."}, "notes": ["BoltzTraP2 interpolated the bands from 396 irreducible k-points. The sums over the Fermi surface are at 300 K, without spin–orbit coupling. The plasma frequency is Drude's, unscreened. All electrons are taken to have one mean free path λ, which isn't calculated. Correlations that make electrons heavier are left out."], "structure": {"cell": {"a": 5.412, "c": 4.276}, "sites": [["La", "1a", 0, 0, 0], ["Pd", "2c", "1/3", "2/3", 0], ["Zn", "3g", 0.5, 0, 0.5]], "relaxed_in": "r²SCAN", "starting_structure": "a calculated one from the Open Quantum Materials Database"}, "values": {"plasma_frequency_eV": 5.45, "rms_fermi_velocity_1e5_m_per_s": 5.58, "resistivity_times_mean_free_path_1e-16_ohm_m2": 10.4, "lowest_plasma_frequency_eV": 4.31, "highest_plasma_frequency_eV": 7.22, "resistivity_times_mean_free_path_along_best_axis_1e-16_ohm_m2": 6.38, "resistivity_times_mean_free_path_along_worst_axis_1e-16_ohm_m2": 15.3}, "ground_state": {"method": "r²SCAN", "program": "dft", "energy_above_hull_meV_per_atom": 0, "magnetic_order": "none"}, "notes_on_the_results": {"notes": ["The plasma frequency is 4.31 eV in the ab plane and 7.22 along c, with a root mean square of 5.45. On their own k-mesh, these sums have 0.66 states per eV and atom at the Fermi level.", "The resistivity times λ is 15.3 × 10⁻¹⁶ Ω m² in the ab plane and 6.38 along c, with a harmonic mean of 10.4."]}, "run_times": {"this_property": ["r²SCAN single point with band energies, 4 runs (6 atoms, 576 k-points): from 13 s (bands at 72 k-points) to 28 s (bands at 320 k-points) on 4 vCPUs (AMD EPYC), summing to 80 s.", "r²SCAN single point with band energies (6 atoms, 576 k-points, bands at 396 k-points): 8 s on 16 vCPUs (AMD EPYC).", "BoltzTraP2, band interpolation and Boltzmann transport, 3 runs (6 atoms, 4 bands): from 5 s (72 irreducible k-points) to 5 s (396 irreducible k-points) on 4 vCPUs (AMD EPYC), summing to 15 s.", "Together these used 8.5 vCPU-minutes."]}}